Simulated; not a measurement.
{"what": "The least recoil energy that knocks TiF off a surface, as in sputtering and in the ion step of plasma atomic layer etching", "surface": "a rearranged form of fluorinated rutile TiO₂(110), with terminal F and bridging F", "kick": "It's given to the group TiF, led by its Ti, with ligands that it shared with its neighbours, along the outward normal. All its atoms get the same velocity, whereas a real collision usually hits one. Of a recoil of the Ti alone, only 72% would be the motion of the group as a whole, so its threshold could be quite different.", "series": "Other records change the material, its ending, the modifier, its coverage, the kicked atoms or the angle.", "method": "Born–Oppenheimer molecular dynamics in plane-wave PAW DFT, with r²SCAN in VASP, a cutoff of 400 eV and no dipole correction. It has Γ alone, Gaussian smearing of 0.08 eV, whose free energy it follows, and the PAW files F, H, O and Ti_pv.", "search": "The kicked atoms are given one common velocity, and the rest start still, at 0 K. Velocity Verlet moves them on VASP's forces, with no thermostat and a time step that keeps each move under about 0.1 Å. As bonds stretch, the electrons are solved again from spin-polarised starts, and a lower state is taken. A trial near the threshold then goes back to about where that state became the lower. The energy that it still gains is added to the outward motion of the kicked atoms and their ligands. A trial ends once the leading atom has turned back, or has come clear, with whatever it carries, by 2.5 Å more than the covalent radii's sum and at least 4 Å, or by 0.8 Å less once it's over the whole slab and pulled by under 0.2 eV/Å. One that does neither in 1.6 ps or 700 steps, or that nears the slab's next image, counts as not leaving. One that is clear counts as leaving if it has energy to spare. That is its kinetic energy along the normal, less the binding that remains and the numerical drift of the total energy, of which a hot molecule, or one with atoms that weren't kicked, is charged only its rise's share. The binding comes from the slab and the fragment calculated apart, each neutral and as it stands. Kicks are tried until one that takes it off and one that doesn't lie within 6%. That assumes that a stronger kick never does less, which can fail where the atom runs into others or can take them with it.", "limits": "This is one site and one direction, and counts only the first flight. What leaves is taken to be neutral, and the electrons stay in their lowest state that was found. Their total spin is free to change, which a real flight may be too quick for, and would then cost more. There are no vibrations, which would spread the threshold, and no spin–orbit coupling, which would lower it for a heavy open-shell atom. It isn't the ion energy at which sputtering begins, since an ion passes on only part of its energy, and that has to be turned outwards.", "check_against_measurements": "Three thresholds in r²SCAN were checked against electron-beam damage. A threshold's largest part is the energy to free an atom, which was checked by 24 elements' cohesive energies, without zero-point or spin–orbit terms. In r²SCAN those are a mean of 0.36 eV (6%) off, and the differences between elements 0.51 eV (25%), of which 94% have the right sign. The three thresholds meet the marks that were set beforehand, and those differences miss theirs, of 20%. Neither check has a surface of this sort, so it's unchecked.", "slab": "Ti₃₆F₁₂H₁₂O₇₂, over 115 Å². The slab was cut from the bulk crystal, with 3 trilayers, of which the lowest is held. Some of the top layer's O were each exchanged for two F, at places that were sought with the learned potential PET-MAD and ranked in r²SCAN+rVV10. Its back has split water, which stands in for the crystal below. Binding on this face swings with the number of layers. On the bare slab, split water is bound about 0.1 eV (8%) more strongly than the mean for six and seven layers, and NH₃ within 2% of it. The slab's highest filled level lies in its lower half, about 0.3 eV inside the upper half's gap. The slab's lowest empty level lies in its lower half, about 0.2 eV inside the upper half's gap. This is the ordered form. One in which a few F have changed places with in-plane O is lower by about 0.01 eV for each F. All that, and any count in its name, describes the surface as it was first made. A further search with nothing added, on learned potentials and then in DFT, found a rearranged form, which is the start here. Its energy against the first, in eV a cell, is -0.50 in r²SCAN+rVV10, -1.44 in RPBE and -0.67 in rev-vdW-DF2. Back bonds broken: 5 Ti–O and 2 Ti–F. New ones: 1 Ti–F and 2 Ti–O. Some F has gone into the slab, down to 3.2 Å under its top cation. A real surface needn't have this form. Its lattice is r²SCAN+rVV10's, from our DFT code. Its free atoms were relaxed in r²SCAN in VASP, to a largest force of 0.04 eV/Å.", "threshold_in_r²SCAN": {"no_threshold": "The search was stopped unfinished, for want of computing time. A kick of 19.0 eV took the Ti off, as TiF₂O. The threshold may be lower."}, "the_kicked_atoms": {"about": "In r²SCAN, before the kick. Bonds are judged by distance, up to 1.25 times the covalent radii's sum, but none is counted between a compound's cations, and only one for an H on a non-metal. Bader's charges scatter by about 0.1 e between like atoms.", "kicked_mass_Da": 66.9, "depth_of_the_Ti_under_the_highest_atom_Å": 3.7, "bonds_to_the_rest_Å": {"Ti–O": [1.75, 1.94, 2.0, 2.02], "Ti–F": [2.09], "F–Ti": [2.0]}, "bonds_within_the_group_Å": {"Ti–F": [1.98]}, "in_the_way": "Going straight, a kicked Ti would pass 1.64 Å from F 114. They're 2.09 Å apart at rest, and their covalent radii sum to 2.17. That atom is carried off too.", "Bader_charges_e": {"the_kicked_Ti": 2.31, "the_whole_group": 1.62, "mean_of_the_atoms_that_hold_it": {"F": -0.69, "O": -1.09, "Ti": 2.36}}, "the_slab's_gap_on_these_k_points_eV": 2.22}, "frozen_removal_energy": {"about": "The energy to take the kicked atoms far away with every atom frozen, theirs and the slab's, as single points on the r²SCAN structure. The slab and the free atoms are each neutral, and each the lowest that a few starting spins led to. The other methods start from r²SCAN's electronic states, and only rVV10 has long-range dispersion. Nothing relaxes, so it's more than a desorption energy.", "eV": {"r²SCAN": 18.6, "r²SCAN+rVV10": 18.97, "PBEsol": 18.77, "RPBE": 16.46, "HSE06": 18.26}, "the_methods": "agree that it costs energy", "spread_eV": 2.51, "spread_%_of_r²SCAN's": 13.5, "moments_in_r²SCAN_μB": {"free TiF": 3, "the slab that is left": 3.0}}, "trials_in_r²SCAN": [{"kick_eV": 12.95, "outcome": "the Ti turned back", "after_fs": 153, "steps_calculated": 61, "highest_rise_of_the_group's_centre_Å": 2.46, "drift_of_the_total_energy_%_of_the_kick": 2.2}, {"kick_eV": 16.72, "outcome": "TiF₂O comes clear, but would fall back", "after_fs": 932, "steps_calculated": 378, "highest_rise_of_the_group's_centre_Å": 6.35, "binding_that_remains_eV": 0.0, "spare_eV": -0.42, "drift_of_the_total_energy_%_of_the_kick": 14.2}, {"kick_eV": 19.0, "outcome": "TiF₂O leaves", "after_fs": 263, "steps_calculated": 133, "highest_rise_of_the_group's_centre_Å": 6.4, "binding_that_remains_eV": 0.08, "spare_eV": 1.3, "drift_of_the_total_energy_%_of_the_kick": 3.6}, {"kick_eV": 21.58, "outcome": "TiF₂O leaves", "after_fs": 201, "steps_calculated": 134, "highest_rise_of_the_group's_centre_Å": 6.52, "kinetic_energy_along_the_normal_eV": 3.76, "binding_that_remains_eV": 0.07, "spare_eV": 3.43, "drift_of_the_total_energy_%_of_the_kick": 2.2}, {"kick_eV": 24.02, "outcome": "TiF₂O leaves", "after_fs": 160, "steps_calculated": 117, "highest_rise_of_the_group's_centre_Å": 5.6, "kinetic_energy_along_the_normal_eV": 4.02, "binding_that_remains_eV": 0.23, "spare_eV": 3.62, "gained_by_changes_of_spin_state_eV": 0.02, "drift_of_the_total_energy_%_of_the_kick": 1.3}, {"kick_eV": 26.34, "outcome": "TiF₂ leaves", "after_fs": 147, "steps_calculated": 101, "highest_rise_of_the_group's_centre_Å": 6.76, "kinetic_energy_along_the_normal_eV": 5.0, "binding_that_remains_eV": 0.8, "spare_eV": 3.89, "gained_by_changes_of_spin_state_eV": 0.01, "drift_of_the_total_energy_%_of_the_kick": 1.6}], "the_slowest_flight_that_left": {"about": "In r²SCAN, after the kick of 19.0 eV. The rise, the kinetic energy and the pull are along the normal, for the centre of mass of the kicked atoms with any ligands that hung on them, less any that have broken away. Their moment is that within the PAW spheres, which hold only part of it.", "columns": ["fs", "rise_Å", "kinetic_energy_eV", "the_cell's_potential_energy_eV", "pull_back_eV_per_Å", "moment_μB"], "rows": [[7.38, 0.53, 16.53, 2.33, 7.74, 0.0], [15.4, 1.05, 11.96, 5.66, 9.34, 0.0], [24.82, 1.54, 7.6, 7.89, 7.94, 0.0], [36.93, 2.03, 4.05, 9.39, 6.69, 0.0], [55.37, 2.56, 2.83, 10.4, -1.88, 0.0], [73.18, 3.02, 1.51, 11.11, 4.14, 0.0], [96.34, 3.51, 2.13, 11.48, 1.15, 0.0], [118.89, 4.0, 1.77, 12.51, -6.17, 0.0], [141.85, 4.54, 0.94, 12.46, 3.79, 0.0], [166.72, 5.03, 1.24, 12.58, 5.92, 0.0], [202.87, 5.51, 0.99, 12.29, -1.64, 0.0], [239.44, 6.03, 1.06, 11.48, -3.98, 0.0]], "hardest_pull_eV_per_Å": 9.37, "at_a_rise_of_Å": 0.96, "as_TiF₂O_comes_clear": {"angle_from_the_normal_deg": 25, "kinetic_energy_of_its_sideways_motion_eV": 0.39, "kinetic_energy_of_its_rotation_and_vibration_eV": 0.82, "kinetic_energy_of_the_slab_eV": 4.51, "largest_move_of_an_atom_of_the_slab_Å": 3.77}}, "tests_of_the_method": {"The frozen removal energy in r²SCAN on a shifted 2×2 mesh": {"eV": 18.64, "difference_eV": 0.04, "difference_%": 0.2}}, "structure": {"about": "In Å, with atoms counted from 0.", "cell": [[10.972, 0.0, 0.0], [3.312, 10.46, 0.0], [0.0, 0.0, 26.4]], "symbols": ["O", "O", "O", "O", "O", "O", "H", "H", "H", "H", "H", "H", "H", "H", "H", "H", "H", "H", "O", "O", "O", "O", "O", "O", "Ti", "Ti", "Ti", "Ti", "Ti", "Ti", "Ti", "Ti", "Ti", "Ti", "Ti", "Ti", "O", "O", "O", "O", "O", "O", "O", "O", "O", "O", "O", "O", "O", "O", "O", "O", "O", "O", "O", "O", "O", "O", "O", "O", "Ti", "Ti", "Ti", "Ti", "Ti", "Ti", "Ti", "Ti", "Ti", "Ti", "Ti", "Ti", "O", "O", "O", "O", "O", "O", "O", "O", "O", "O", "O", "O", "O", "O", "O", "O", "O", "O", "O", "O", "O", "Ti", "Ti", "Ti", "Ti", "Ti", "Ti", "Ti", "Ti", "Ti", "Ti", "Ti", "Ti", "O", "F", "F", "O", "O", "O", "O", "O", "F", "F", "F", "O", "F", "O", "O", "O", "F", "O", "F", "O", "F", "F", "F", "F", "O", "O", "O"], "positions": [[9.626, 6.812, 2.391], [3.415, 10.298, 2.391], [4.865, 3.325, 2.391], [2.484, 1.582, 2.391], [7.245, 5.068, 2.391], [12.007, 8.555, 2.391], [0.694, 0.504, 2.0], [5.455, 3.991, 2.0], [10.216, 7.477, 2.0], [3.074, 2.247, 2.0], [7.836, 5.734, 2.0], [12.597, 9.221, 2.0], [7.132, 10.228, 2.433], [8.581, 3.255, 2.433], [2.371, 6.741, 2.433], [10.962, 4.998, 2.433], [4.751, 8.485, 2.433], [6.2, 1.511, 2.433], [7.608, 9.588, 3.001], [9.057, 2.615, 3.001], [2.846, 6.102, 3.001], [11.438, 4.358, 3.001], [5.227, 7.845, 3.001], [6.676, 0.872, 3.001], [0.0, 0.0, 4.27], [4.761, 3.487, 4.27], [9.523, 6.973, 4.27], [2.381, 1.743, 4.27], [7.142, 5.23, 4.27], [11.903, 8.717, 4.27], [10.247, 3.487, 4.27], [4.037, 6.974, 4.27], [5.486, 0.0, 4.27], [6.417, 8.717, 4.27], [7.867, 1.743, 4.27], [1.656, 5.23, 4.27], [11.413, 1.895, 4.27], [5.202, 5.382, 4.27], [9.964, 8.869, 4.27], [2.822, 3.639, 4.27], [7.583, 7.125, 4.27], [9.032, 0.152, 4.27], [4.321, 1.591, 4.27], [9.082, 5.078, 4.27], [2.871, 8.565, 4.27], [5.252, 10.308, 4.27], [6.701, 3.335, 4.27], [11.463, 6.821, 4.27], [7.608, 9.588, 5.538], [9.057, 2.615, 5.538], [2.846, 6.102, 5.538], [11.438, 4.358, 5.538], [5.227, 7.845, 5.538], [6.676, 0.872, 5.538], [3.353, 10.45, 6.298], [4.793, 3.467, 6.294], [9.537, 6.943, 6.307], [2.406, 1.722, 6.307], [7.174, 5.207, 6.318], [11.925, 8.696, 6.289], [7.646, 9.588, 7.616], [9.08, 2.588, 7.635], [2.88, 6.079, 7.527], [11.449, 4.326, 7.572], [5.276, 7.822, 7.536], [6.715, 0.838, 7.496], [1.197, 0.822, 7.665], [6.041, 4.363, 7.535], [10.7, 7.772, 7.47], [3.586, 2.597, 7.458], [8.349, 6.09, 7.719], [13.172, 9.591, 7.487], [4.777, 1.011, 7.586], [9.521, 4.49, 7.59], [3.307, 7.971, 7.561], [5.671, 9.714, 7.549], [7.137, 2.741, 7.57], [11.909, 6.24, 7.559], [11.022, 2.454, 7.543], [4.798, 5.934, 7.535], [9.578, 9.435, 7.543], [2.428, 4.195, 7.532], [7.174, 7.666, 7.509], [8.634, 0.699, 7.504], [4.755, 3.491, 8.845], [9.552, 6.995, 8.879], [2.399, 1.733, 8.87], [7.14, 5.23, 8.882], [11.932, 8.707, 8.819], [7.537, 9.451, 9.472], [2.89, 6.065, 9.545], [11.495, 4.341, 9.531], [5.274, 7.796, 9.558], [3.352, 10.424, 11.073], [4.788, 3.41, 10.679], [9.542, 6.873, 11.003], [2.416, 1.696, 10.784], [7.142, 5.16, 11.046], [12.011, 8.647, 10.585], [10.129, 3.319, 10.905], [4.125, 6.923, 10.763], [8.134, 11.535, 12.734], [6.577, 8.756, 10.765], [7.793, 1.605, 11.088], [1.653, 5.157, 10.733], [4.335, 1.574, 10.778], [2.799, 1.449, 12.705], [10.09, 8.827, 10.924], [9.106, 2.549, 9.55], [5.205, 5.352, 10.933], [3.297, 10.451, 8.856], [2.895, 8.503, 10.878], [9.879, 11.406, 12.261], [11.44, 4.346, 12.065], [5.232, 7.824, 12.066], [3.356, 10.367, 12.838], [1.937, -0.216, 10.83], [9.625, 7.014, 12.769], [0.476, 1.866, 10.95], [12.312, 10.503, 10.981], [2.823, 3.622, 10.909], [6.855, 0.883, 9.476], [9.017, 2.551, 12.085], [8.222, 13.451, 12.746], [7.617, 7.125, 10.937], [2.871, 6.085, 12.055], [7.538, 9.704, 12.213], [8.121, 11.238, 14.469], [7.2, 5.131, 12.81], [11.532, 6.803, 10.884], [9.123, 5.053, 10.871], [6.723, 3.3, 10.806]], "held_atoms": [0, 1, 2, 3, 4, 5, 6, 7, 8, 9, 10, 11, 12, 13, 14, 15, 16, 17, 18, 19, 20, 21, 22, 23, 24, 25, 26, 27, 28, 29, 30, 31, 32, 33, 34, 35, 36, 37, 38, 39, 40, 41, 42, 43, 44, 45, 46, 47, 48, 49, 50, 51, 52, 53], "kicked_atoms": [102, 126], "direction_of_the_kick": [0, 0, 1], "moves_of_over_0.2_Å_by_the_end_of_the_trial_at_19.0_eV": {"O 59": [-0.16, 0.08, 0.1], "Ti 60": [-0.2, 0.24, -0.01], "Ti 66": [-0.05, 0.12, -0.24], "Ti 68": [0.01, 0.07, 0.2], "O 72": [0.05, 0.15, -0.16], "O 75": [-0.1, 0.07, -0.24], "O 80": [-0.12, 0.07, 0.31], "O 82": [0.05, 0.17, 0.26], "O 84": [0.17, -0.13, 0.03], "O 86": [-0.11, 0.15, -0.15], "O 89": [-0.6, 0.58, -0.07], "Ti 93": [0.29, 0.15, 0.8], "Ti 94": [0.05, -0.28, 0.11], "Ti 95": [0.28, -0.14, 0.17], "Ti 96": [0.32, -0.81, -0.4], "Ti 97": [-0.26, 0.13, -0.24], "Ti 98": [0.15, 0.03, 0.22], "Ti 100": [-0.03, 0.2, -0.03], "Ti 101": [1.03, 1.0, 1.33], "Ti 102": [-1.13, -1.29, 6.61], "Ti 103": [0.11, 0.03, 0.26], "Ti 104": [0.23, -0.13, 0.03], "O 105": [0.06, -0.15, 0.28], "F 106": [2.51, -0.26, 2.79], "O 110": [0.14, 0.08, -0.12], "O 111": [0.15, 0.18, 0.35], "O 112": [0.33, 0.28, 0.67], "F 114": [-1.02, -0.05, 3.96], "F 115": [-0.01, 0.52, 0.81], "O 116": [0.05, -0.17, 0.96], "F 117": [0.21, -0.28, 0.22], "O 118": [0.16, -0.06, 0.14], "O 119": [-0.15, -0.04, 0.49], "O 120": [0.21, 0.13, -0.12], "F 121": [0.13, 0.19, 0.23], "O 122": [0.24, 0.02, 0.11], "F 123": [-0.21, 0.2, 0.35], "O 124": [-2.77, 1.6, 7.63], "F 126": [-2.36, -3.77, 5.87], "F 127": [2.17, 2.52, 0.25], "F 128": [0.25, 1.92, -1.44], "O 129": [0.1, -0.03, 0.19], "O 131": [-0.05, 0.06, 0.33]}}, "run_times": ["r²SCAN relaxation in VASP (132 atoms): 1,087 s on 32 vCPUs (AMD EPYC).", "single point in VASP (r²SCAN), 9 runs (128 to 132 atoms): 82 to 1,900 s each on 32 vCPUs (AMD EPYC).", "single points of a free atom or molecule in VASP, in several spin states (r²SCAN), 6 runs (2 to 4 atoms): 150 to 386 s each on 16 vCPUs (AMD EPYC, Intel Xeon).", "a leg of a r²SCAN trajectory in VASP, 35 runs (132 atoms): 642 to 12,585 s each on 32 vCPUs (AMD EPYC, Intel Xeon).", "single points in VASP (r²SCAN, r²SCAN+rVV10, PBEsol, RPBE), 2 runs (130 to 132 atoms): 196 to 877 s each on 32 vCPUs (AMD EPYC).", "single points of a free atom or molecule in VASP, in several spin states (r²SCAN, r²SCAN+rVV10, PBEsol, RPBE) (2 atoms): 416 s on 16 vCPUs (AMD EPYC).", "r²SCAN single point in VASP, with Bader's charges by critic2 (132 atoms): 182 s on 32 vCPUs (Intel Xeon).", "single points in VASP (r²SCAN, HSE06), 2 runs (130 to 132 atoms): 1,322 to 3,183 s each on 32 vCPUs (AMD EPYC, Intel Xeon).", "single points of a free atom or molecule in VASP, in several spin states (r²SCAN, HSE06) (2 atoms): 431 s on 16 vCPUs (AMD EPYC)."]}